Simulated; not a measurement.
{"formula": "Ca4NiCo3Si8O24", "space_group": "P1", "property": "relaxed structure and formation energy", "method": {"name": "r²SCAN+U (U = 2.4 eV on Ni and 2.3 eV on Co)", "program": "dft", "known_error": "On oxides and halides with a U in our tests, it missed measured formation enthalpies by 0.03 eV per atom and volumes by 1% on average. Its competing phases and elements may have used any of our builds. Put on one zero, their energies agreed within 0.13 meV per atom in nine of ten, but about one magnetic run in fifty ended in another state."}, "notes": ["A learned potential took the relaxation's first steps, and DFT finished it. No distortion of lower symmetry was looked for, except any that an order of spins or orbitals brings, so the crystal may be unstable against one.", "The hull is built from a list of measured and predicted phases of these elements, in the same method. Most of those were relaxed by a learned potential and then loosely by DFT, which in a few left the potential's cell as it was.", "The energies of the metals with a U, and of O₂, F₂ and Cl₂, each have a shift that is fitted to measured formation enthalpies.", "A label such as Ca1 counts that element's sites, in the structure's order.", "Our list of phases has no other structure of this formula, so none was compared.", "The relaxed crystal is itself among the listed phases, one from the Materials Project.", "In our tests on oxides, the gap in r²SCAN with a U missed measured ones by 0.5 eV on average, and was about as often too wide as too narrow.", "r²SCAN+U can choose the wrong magnetic order, or give one to a crystal that really has none."], "caution": "Some of these results are doubtful; see the notes after them.", "structure": {"cell": {"a": 5.258, "b": 6.63, "c": 13.252, "alpha": 90.74, "beta": 101.34, "gamma": 101.54}, "sites": [["Ca", "1a", 0, 0, 0], ["Ca", "1a", 0.2006, 0.4046, 0.7027], ["Ca", "1a", 0.4986, 1.0005, 0.5006], ["Ca", "1a", 0.7019, 0.4032, 0.2016], ["Ni", "1a", 0.3963, 0.7937, 0.8971], ["Co", "1a", 0.3041, 0.6094, 0.3045], ["Co", "1a", 0.8038, 0.6095, 0.8054], ["Co", "1a", 0.8964, 0.7947, 0.3975], ["Si", "1a", 0.0606, 0.5082, 0.0407], ["Si", "1a", 0.1421, 0.8975, 0.6623], ["Si", "1a", 0.235, 0.0814, 0.2536], ["Si", "1a", 0.4662, 0.3218, 0.9485], ["Si", "1a", 0.5582, 0.5078, 0.5413], ["Si", "1a", 0.6418, 0.8955, 0.1602], ["Si", "1a", 0.7327, 0.0819, 0.7548], ["Si", "1a", 0.9654, 0.3222, 0.4485], ["O", "1a", 0.0619, 0.6747, 0.9537], ["O", "1a", 0.0828, 0.5917, 0.1559], ["O", "1a", 0.1176, 0.8137, 0.547], ["O", "1a", 0.1467, 0.7322, 0.7497], ["O", "1a", 0.2331, 0.9086, 0.3372], ["O", "1a", 0.2699, 0.3331, 0.5174], ["O", "1a", 0.2897, 0.3692, 0.0361], ["O", "1a", 0.3347, 0.0909, 0.9069], ["O", "1a", 0.3673, 0.3123, 0.2948], ["O", "1a", 0.4122, 0.0336, 0.1663], ["O", "1a", 0.4294, 0.0732, 0.6855], ["O", "1a", 0.4663, 0.4975, 0.8661], ["O", "1a", 0.5565, 0.6742, 0.4545], ["O", "1a", 0.5827, 0.5902, 0.6568], ["O", "1a", 0.6171, 0.8139, 0.0446], ["O", "1a", 0.644, 0.7295, 0.2472], ["O", "1a", 0.7278, 0.9071, 0.8376], ["O", "1a", 0.7717, 0.334, 0.0167], ["O", "1a", 0.7885, 0.3701, 0.5359], ["O", "1a", 0.8326, 0.0914, 0.4073], ["O", "1a", 0.8673, 0.3122, 0.7966], ["O", "1a", 0.9104, 0.0338, 0.6677], ["O", "1a", 0.9306, 0.0702, 0.1845], ["O", "1a", 0.9674, 0.4956, 0.3652]], "relaxed_in": "r²SCAN+U (U = 2.4 eV on Ni and 2.3 eV on Co)", "before_relaxation": {"source": "a calculated one from the Materials Project", "space_group": "P1", "cell": {"a": 5.305, "b": 6.714, "c": 13.386, "alpha": 90.62, "beta": 101.2, "gamma": 101.62}, "sites": [["Ca", "1a", 0, 0, 0], ["Ca", "1a", 0.2021, 0.4059, 0.7028], ["Ca", "1a", 0.5005, 0.999, 0.4996], ["Ca", "1a", 0.703, 0.4059, 0.2028], ["Ni", "1a", 0.3977, 0.7946, 0.8976], ["Co", "1a", 0.3047, 0.61, 0.305], ["Co", "1a", 0.8047, 0.6102, 0.805], ["Co", "1a", 0.8985, 0.7964, 0.3983], ["Si", "1a", 0.0627, 0.5085, 0.0408], ["Si", "1a", 0.1407, 0.8974, 0.662], ["Si", "1a", 0.2328, 0.0822, 0.2541], ["Si", "1a", 0.4696, 0.323, 0.9485], ["Si", "1a", 0.5617, 0.508, 0.541], ["Si", "1a", 0.64, 0.8969, 0.1613], ["Si", "1a", 0.732, 0.0816, 0.7542], ["Si", "1a", 0.9694, 0.3235, 0.4484], ["O", "1a", 0.0612, 0.6754, 0.9539], ["O", "1a", 0.0862, 0.5884, 0.1563], ["O", "1a", 0.1162, 0.8169, 0.5466], ["O", "1a", 0.1471, 0.7321, 0.7494], ["O", "1a", 0.2339, 0.9085, 0.3373], ["O", "1a", 0.2732, 0.3348, 0.5172], ["O", "1a", 0.2914, 0.3708, 0.0354], ["O", "1a", 0.3387, 0.0923, 0.9086], ["O", "1a", 0.3637, 0.3128, 0.2941], ["O", "1a", 0.4109, 0.0343, 0.1673], ["O", "1a", 0.429, 0.0709, 0.6854], ["O", "1a", 0.4683, 0.4984, 0.8661], ["O", "1a", 0.5569, 0.6749, 0.4542], ["O", "1a", 0.5861, 0.5883, 0.6563], ["O", "1a", 0.6159, 0.8176, 0.0457], ["O", "1a", 0.6456, 0.7315, 0.2484], ["O", "1a", 0.7301, 0.9075, 0.8375], ["O", "1a", 0.7738, 0.3354, 0.0169], ["O", "1a", 0.7915, 0.3715, 0.5354], ["O", "1a", 0.8379, 0.0933, 0.4086], ["O", "1a", 0.8635, 0.3121, 0.7941], ["O", "1a", 0.9106, 0.0338, 0.6676], ["O", "1a", 0.929, 0.0703, 0.1855], ["O", "1a", 0.9685, 0.4974, 0.3656]]}}, "values": {"formation_energy_eV_per_atom": -2.885, "energy_above_hull_meV_per_atom": 0, "band_gap_eV": 3.66, "density_g_per_cm3": 3.76, "volume_Å3_per_atom": 11.08, "magnetic_order": "antiferromagnetic", "kind_of_order_is_decided_in_this_method": true, "net_moment_μB_per_formula_unit": 0.0, "dimensions_of_bonding": 3, "is_polar": true, "nearest_neighbours_Å": {"Si–O": 1.59, "Ni–O": 2.06, "Co–O": 2.07, "Ca–O": 2.33}, "neighbours": {"Ca1, Ca2, Ca3 and Ca4": "8 O at 2.33 to 2.75 Å", "Ni": "6 O at 2.06 to 2.12 Å [NiO₆ octahedron, angles 82 to 94°]", "Co1, Co2 and Co3": "6 O at 2.07 to 2.15 Å [CoO₆ octahedron, angles 81 to 94°]", "Si1, Si2, Si3, Si4, Si5, Si6, Si7 and Si8": "4 O at 1.59 to 1.69 Å [SiO₄ tetrahedron, angles 103 to 118°]", "O1, O4, O12 and O17": "1 Si at 1.61 Å, 1 Ni at 2.06 to 2.12 Å, 1 Co at 2.10 to 2.14 Å and 1 Ca at 2.33 to 2.34 Å", "O2, O3, O9, O14, O20 and O21": "1 Si at 1.59 Å, 1 Co at 2.07 to 2.08 Å (Si–O–Co 144 to 145°) and 1 Ca at 2.33 Å", "O5, O13, O16 and O24": "1 Si at 1.60 Å, 2 Co at 2.09 to 2.15 Å and 1 Ca at 2.33 to 2.34 Å", "O6, O7, O10, O11, O18, O19, O22 and O23": "2 Si at 1.67 to 1.69 Å (135 to 137° apart) and 2 Ca at 2.59 to 2.75 Å", "O8 and O15": "1 Si at 1.59 Å, 1 Ni at 2.06 to 2.07 Å (Si–O–Ni 145°) and 1 Ca at 2.33 Å"}, "shortest_distances_of_other_pairs_Å": {"Si–Si": 3.1, "Ni–Co": 3.1, "Ca–Si": 3.1, "Co–Co": 3.11, "Ca–Co": 3.2, "Ca–Ni": 3.21, "Ni–Si": 3.22, "Co–Si": 3.23}, "lowest_mixture_of_other_formulas": [{"formula": "CaCoSi2O6", "space_group": "C2/c", "share_of_atoms": 0.667, "formation_energy_eV_per_atom": -2.886, "structure_is_from": "the Materials Project"}, {"formula": "Ca4Ni3CoSi8O24", "space_group": "P2", "share_of_atoms": 0.333, "formation_energy_eV_per_atom": -2.883, "structure_is_from": "the Materials Project"}], "energy_above_that_mixture_meV_per_atom": 0}, "notes_on_the_results": {"notes": ["Through its 8 O, Ca1 shares edges with 2 Ca, 2 Ni, 1 Co and 4 Si, and corners with 4 Si. Through its 8 O, Ca2 shares edges with 2 Ca, 1 Ni, 2 Co and 4 Si, and corners with 4 Si. Through their 8 O, Ca3 and Ca4 each share edges with 2 Ca, 3 Co and 4 Si, and corners with 4 Si. Through its 6 O, Ni shares edges with 3 Ca and 2 Co, and corners with 6 Si. Through their 6 O, Co1 and Co3 each share edges with 3 Ca and 2 Co, and corners with 6 Si. Through its 6 O, Co2 shares edges with 3 Ca and 2 Ni, and corners with 6 Si. Through its 4 O, each Si shares edges with 2 Ca, and corners with 2 Ca, 0 to 2 Ni, 1 to 3 Co and 2 Si (Si–O–Si 135 to 137°).", "The formation energy is relative to fcc Ca, Ni's fitted energy, Co's fitted energy, diamond Si and O₂'s fitted energy.", "Occupations of the d shells' natural orbitals, out of 1 for each spin, with U = 2.3 eV on Co and 2.4 eV on Ni: Ni, majority 1.00 × 5 and minority 1.00 × 3, 0.13, 0.12; Co1, majority 1.00 × 3, 0.99 × 2 and minority 1.00, 0.99, 0.11, 0.10, 0.03; Co2, majority 1.00 × 4, 0.99 and minority 1.00, 0.99, 0.11, 0.10, 0.03; Co3, majority 1.00 × 4, 0.99 and minority 1.00, 0.99, 0.11, 0.10, 0.03.", "The electrons with a U may settle in several states, and this is the lowest that a search found in this cell.", "Whether the band gap is direct is left open, since the calculated cell, of 80 atoms, is nearly 4 copies of a smaller one, whose bands it folds together."]}, "run_times": {"relaxation_and_ground_state": ["The learned potential PET-OMat, first guess at the structure, which DFT may not use (40 atoms): 32 s on 4 vCPUs (AMD EPYC).", "r²SCAN+U single point, 50 runs (spin-polarised): from 17 s (40 atoms, 24 k-points, light settings) to 3.0 min (80 atoms, 48 k-points) on 16 vCPUs (AMD EPYC), summing to 27 min.", "r²SCAN+U single point (40 atoms, 16 k-points, light settings): 32 s on 4 vCPUs (AMD EPYC).", "r²SCAN+U search for the lowest filling of the orbitals (40 atoms, 6 k-points, spin-polarised, light settings): 7.8 min on 4 vCPUs (AMD EPYC).", "r²SCAN+U search for the lowest filling of the orbitals (80 atoms, 4 k-points, spin-polarised, light settings): 41 s on 16 vCPUs (AMD EPYC).", "r²SCAN+U relaxation (40 atoms, 24 k-points, spin-polarised, 5 steps): 57 s on 16 vCPUs (AMD EPYC).", "r²SCAN+U single point with band energies, 2 runs (80 atoms, 48 k-points, spin-polarised): 4.8 min (bands at 38 k-points) and 6.6 min (bands at 86 k-points) on 16 vCPUs (AMD EPYC).", "Together these used 11 vCPU-hours."]}}